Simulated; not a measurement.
{"formula": "CaYGaO4", "space_group": "Pnma", "property": "band gap", "method": {"name": "HSE06, without phonons or spin–orbit coupling, but for the values that name the coupling", "program": "dft"}, "structure": {"cell": {"a": 11.355, "b": 6.56, "c": 5.284}, "sites": [["Ca", "4a", 0, 0, 0], ["Y", "4c", 0.2221, 0.25, 0.497], ["Ga", "4c", 0.4031, 0.25, 0.9411], ["O", "4c", 0.0524, 0.25, 0.7068], ["O", "4c", 0.3994, 0.25, 0.2826], ["O", "8d", 0.17, 0.5323, 0.2712]], "relaxed_in": "r²SCAN", "starting_structure": "a calculated one from the Materials Cloud three-dimensional crystals database, as copied in the data set Massive Atomic Diversity"}, "values": {"band_gap_eV": 5.38, "gap_type": "direct", "valence_top_at": "Γ", "conduction_bottom_at": "Γ", "least_direct_gap_eV": 5.38, "band_gap_with_spin_orbit_eV": 5.38}, "ground_state": {"method": "r²SCAN", "program": "dft", "energy_above_hull_meV_per_atom": 0, "band_gap_eV": 4.3, "magnetic_order": "none"}, "notes_on_the_results": {"notes": ["Spin–orbit coupling doesn't change the gap in r²SCAN on this structure, and so is taken not to change HSE06's."], "on_the_method": {"known_error": "In our tests on crystals other than halides to which it gave 4 to 6 eV, HSE06 missed 14 measured band gaps by 0.4 eV on average, nearly always too narrow, and 28 edges of absorption by as much, either way."}}, "run_times": {"this_property": ["HSE06 single point (28 atoms, 18 k-points): 48 s on 16 vCPUs (AMD EPYC).", "r²SCAN+SOC single point with band energies (28 atoms, 24 k-points, with a search for the band edges): 10 min on 16 vCPUs (AMD EPYC).", "Together these used 2.9 vCPU-hours.", "Of these, the runs added for a study of the band edges with spin–orbit coupling used 2.7 vCPU-hours."]}}